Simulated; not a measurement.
{"formula": "(H3O)2ZrF6", "space_group": "C2/c", "property": "phonon spectrum", "method": {"name": "harmonic phonons by finite displacements in r²SCAN+rVV10", "program": "The DFT code for the forces and phonopy 4.13 for the interpolation, with our own scripts for the force constants and sums", "known_error": "In our tests of r²SCAN on insulators without moments, the highest optical frequency at Γ, without any longitudinal shift, was typically 1.3% from the measured one (91 crystals) and the entropy at 298 K 1.2% (62), with nine in ten within about 6 and 4%, but one soft polar mode was 30% too low."}, "notes": ["The force constants are from frozen waves at 6 distinct wavevectors, on a superlattice that is at least 13 Å across.", "The LO–TO splitting is from Born charges and ε∞ found by perturbation theory with r²SCAN.", "The optical frequencies at Γ are without the shift of the longitudinal modes.", "The sums over the modes are given whether or not the crystal survives to each temperature, and leave out anharmonicity and thermal expansion.", "An instability between the calculated wavevectors could be missed, as could a weak one to a uniform strain.", "The Debye temperature is that of a Debye spectrum with the same mean frequency, and can lie far from the usual one, which rests on the sound waves.", "The dispersion's lines are in the reciprocal axes of the conventional cell, and run from Γ up to the wave that doubles the primitive cell. A point with * is interpolated, which is least sure for the lowest branches, and can make a real mode imaginary. At ζ = 0 the longitudinal modes have their shift for that direction.", "Wavevectors q are in the reciprocal axes of the conventional cell. After ≡ comes the shortest equivalent one.", "The remaining notes are on the crystal's structure and ground state.", "The gap in r²SCAN+rVV10 is typically 20 to 30% too narrow, by our tests."], "structure": {"cell": {"a": 6.892, "b": 12.484, "c": 6.662, "beta": 109.51}, "sites": [["Zr", "4e", 0, 0.0498, 0.25], ["O", "8f", 0.0688, 0.3227, 0.0011], ["H", "8f", 0.0846, 0.3184, 0.573], ["H", "8f", 0.1164, 0.2693, 0.1207], ["H", "8f", 0.1147, 0.3979, 0.0547], ["F", "8f", 0.0078, 0.0916, 0.5563], ["F", "8f", 0.1883, 0.1906, 0.3042], ["F", "8f", 0.2018, 0.5009, 0.1401]], "relaxed_in": "r²SCAN+rVV10", "starting_structure": "a calculated one from the Materials Project"}, "values": {"has_imaginary_modes": false, "highest_frequency_cm-1": 3130, "optical_frequencies_at_gamma_cm-1": [74, 89, 93, 107, 116, 120, 127, 130, 131, 133, 159, 164, 180, 180, 182, 194, 201, 211, 231, 243, 246, 266, 276, 277, 277, 294, 296, 302, 306, 306, 312, 318, 334, 336, 337, 366, 366, 383, 383, 389, 394, 405, 411, 420, 446, 456, 464, 473, 485, 529, 562, 669, 671, 681, 702, 703, 762, 779, 794, 802, 803, 805, 841, 1089, 1090, 1156, 1174, 1650, 1653, 1658, 1662, 1686, 1691, 1692, 1693, 2750, 2756, 2785, 2810, 2818, 2828, 3006, 3014, 3025, 3070, 3082, 3112], "highest_longitudinal_frequency_at_gamma_cm-1": 3122, "frequencies_at_zone_boundary_cm-1": {"q = (1/2, 1/2, 0)": [36, 67, 73, 76, 81, 88, 97, 103, 117, 120, 126, 134, 144, 168, 170, 183, 186, 194, 201, 214, 220, 221, 229, 247, 255, 261, 276, 280, 284, 287, 294, 302, 309, 321, 325, 332, 332, 353, 366, 381, 383, 387, 394, 398, 417, 421, 441, 450, 460, 460, 474, 541, 542, 561, 675, 681, 684, 689, 732, 737, 782, 785, 805, 805, 824, 835, 1089, 1097, 1166, 1172, 1647, 1651, 1659, 1664, 1689, 1691, 1694, 1695, 2759, 2766, 2774, 2792, 2891, 2903, 2956, 2999, 3081, 3081, 3098, 3128], "q = (1, 0, 0) ≡ (0, 1, 0)": [37, 60, 69, 70, 75, 87, 105, 108, 121, 121, 131, 146, 151, 158, 165, 181, 182, 189, 192, 209, 215, 220, 230, 232, 240, 254, 276, 284, 295, 300, 305, 312, 312, 322, 322, 327, 342, 360, 368, 379, 382, 383, 392, 400, 402, 420, 435, 458, 458, 476, 484, 519, 538, 579, 670, 671, 680, 693, 710, 765, 787, 793, 802, 803, 812, 852, 1087, 1093, 1151, 1179, 1641, 1651, 1662, 1662, 1684, 1689, 1695, 1698, 2750, 2766, 2819, 2820, 2820, 2905, 3001, 3023, 3033, 3084, 3110, 3123], "q = (1/2, 1/2, 1/2)": [48, 56, 69, 80, 93, 100, 110, 110, 126, 127, 135, 138, 150, 167, 179, 182, 183, 189, 194, 198, 223, 225, 234, 237, 247, 268, 280, 284, 284, 288, 297, 303, 306, 312, 334, 337, 340, 342, 348, 365, 385, 393, 399, 407, 411, 413, 442, 447, 474, 480, 485, 502, 556, 558, 674, 674, 689, 692, 716, 752, 776, 785, 802, 803, 810, 837, 1094, 1137, 1158, 1170, 1646, 1650, 1663, 1664, 1685, 1690, 1695, 1696, 2758, 2774, 2802, 2809, 2820, 2821, 2975, 3030, 3064, 3071, 3102, 3118], "q = (0, 0, 1/2)": [59, 59, 69, 69, 91, 91, 108, 108, 123, 123, 131, 131, 163, 163, 182, 182, 193, 193, 217, 217, 223, 223, 229, 229, 248, 248, 271, 271, 287, 287, 309, 309, 317, 317, 330, 330, 338, 338, 375, 375, 388, 388, 403, 403, 408, 408, 443, 443, 465, 465, 501, 501, 556, 556, 675, 675, 691, 691, 731, 731, 781, 781, 806, 806, 826, 826, 1118, 1118, 1159, 1159, 1650, 1650, 1658, 1658, 1691, 1691, 1694, 1694, 2760, 2760, 2782, 2782, 2902, 2902, 2966, 2966, 3079, 3079, 3095, 3095], "q = (1, 0, 1/2) ≡ (0, 1, 1/2)": [63, 63, 77, 77, 92, 92, 100, 100, 121, 121, 150, 150, 154, 154, 178, 178, 196, 196, 212, 212, 218, 218, 233, 233, 250, 250, 270, 270, 290, 290, 299, 299, 306, 306, 327, 327, 339, 339, 370, 370, 389, 389, 407, 407, 411, 411, 449, 449, 481, 481, 488, 488, 559, 559, 678, 678, 686, 686, 729, 729, 786, 786, 804, 804, 831, 831, 1112, 1112, 1159, 1159, 1644, 1644, 1665, 1665, 1687, 1687, 1696, 1696, 2761, 2761, 2784, 2784, 2894, 2894, 2982, 2982, 3082, 3082, 3098, 3098]}, "dispersion_cm-1": {"(ζ, 0, 0)": {"ζ = 0": [0, 0, 0, 74, 89, 96, 107, 116, 121, 127, 130, 131, 134, 159, 164, 180, 180, 183, 194, 201, 211, 232, 243, 246, 266, 276, 277, 294, 296, 298, 306, 306, 306, 318, 334, 336, 336, 362, 366, 366, 383, 384, 391, 394, 405, 411, 420, 456, 464, 473, 485, 529, 556, 562, 671, 679, 681, 702, 717, 762, 779, 794, 803, 805, 813, 841, 1089, 1102, 1156, 1174, 1650, 1653, 1660, 1662, 1686, 1692, 1693, 1694, 2750, 2756, 2797, 2810, 2828, 2968, 3006, 3014, 3025, 3070, 3112, 3115], "ζ = 1/2*": [35, 65, 77, 79, 79, 85, 98, 103, 107, 122, 132, 133, 148, 163, 174, 174, 193, 194, 202, 213, 217, 224, 227, 255, 259, 261, 264, 278, 283, 285, 298, 307, 312, 315, 322, 334, 334, 357, 371, 380, 382, 384, 391, 399, 406, 430, 440, 452, 460, 467, 472, 536, 546, 560, 675, 681, 684, 689, 731, 738, 783, 784, 804, 806, 829, 830, 1089, 1099, 1166, 1172, 1647, 1649, 1660, 1664, 1687, 1692, 1695, 1696, 2755, 2767, 2775, 2793, 2890, 2904, 2967, 2991, 3079, 3082, 3098, 3126], "ζ = 1": [37, 60, 69, 70, 75, 87, 105, 108, 121, 121, 131, 146, 151, 158, 165, 181, 182, 189, 192, 209, 215, 220, 230, 232, 240, 254, 276, 284, 295, 300, 305, 312, 312, 322, 322, 327, 342, 360, 368, 379, 382, 383, 392, 400, 402, 420, 435, 458, 458, 476, 484, 519, 538, 579, 670, 671, 680, 693, 710, 765, 787, 793, 802, 803, 812, 852, 1087, 1093, 1151, 1179, 1641, 1651, 1662, 1662, 1684, 1689, 1695, 1698, 2750, 2766, 2819, 2820, 2820, 2905, 3001, 3023, 3033, 3084, 3110, 3123]}, "(0, ζ, 0)": {"ζ = 0": [0, 0, 0, 74, 89, 93, 107, 116, 120, 127, 131, 131, 133, 159, 164, 180, 180, 183, 194, 201, 211, 231, 243, 246, 266, 277, 277, 280, 294, 298, 302, 306, 306, 312, 330, 334, 337, 362, 366, 383, 383, 389, 393, 394, 405, 420, 439, 446, 456, 473, 485, 527, 529, 576, 669, 672, 681, 702, 703, 762, 789, 794, 803, 803, 805, 855, 1089, 1090, 1157, 1174, 1650, 1653, 1658, 1662, 1686, 1691, 1692, 1695, 2750, 2785, 2810, 2818, 2828, 2898, 3006, 3025, 3028, 3082, 3112, 3122], "ζ = 1/2*": [22, 36, 62, 73, 82, 88, 95, 118, 120, 128, 128, 137, 142, 165, 166, 174, 185, 185, 191, 206, 208, 225, 237, 243, 259, 266, 268, 286, 289, 301, 303, 306, 310, 317, 329, 333, 339, 361, 366, 383, 384, 385, 387, 401, 404, 421, 436, 451, 459, 474, 484, 522, 534, 578, 669, 675, 675, 698, 707, 764, 787, 794, 802, 803, 808, 853, 1087, 1092, 1154, 1177, 1646, 1651, 1661, 1662, 1685, 1689, 1694, 1697, 2750, 2776, 2814, 2819, 2825, 2902, 3003, 3026, 3029, 3083, 3111, 3122], "ζ = 1": [37, 60, 69, 70, 75, 87, 105, 108, 121, 121, 131, 146, 151, 158, 165, 181, 182, 189, 192, 209, 215, 220, 230, 232, 240, 254, 276, 284, 295, 300, 305, 312, 312, 322, 322, 327, 342, 360, 368, 379, 382, 383, 392, 400, 402, 420, 435, 458, 458, 476, 484, 519, 538, 579, 670, 671, 680, 693, 710, 765, 787, 793, 802, 803, 812, 852, 1087, 1093, 1151, 1179, 1641, 1651, 1662, 1662, 1684, 1689, 1695, 1698, 2750, 2766, 2819, 2820, 2820, 2905, 3001, 3023, 3033, 3084, 3110, 3123]}, "(0, 0, ζ)": {"ζ = 0": [0, 0, 0, 74, 89, 94, 107, 116, 124, 127, 130, 131, 147, 159, 164, 180, 180, 183, 194, 201, 211, 239, 243, 246, 266, 276, 277, 292, 294, 296, 305, 306, 306, 318, 328, 334, 336, 345, 366, 366, 383, 389, 394, 405, 411, 420, 431, 456, 464, 473, 485, 520, 529, 562, 671, 676, 681, 702, 707, 762, 779, 794, 803, 805, 808, 841, 1089, 1121, 1156, 1174, 1650, 1653, 1660, 1662, 1686, 1692, 1692, 1693, 2750, 2756, 2790, 2810, 2828, 2925, 3006, 3014, 3025, 3070, 3091, 3112], "ζ = 1/4*": [32, 40, 66, 71, 88, 102, 104, 108, 119, 125, 129, 136, 152, 161, 173, 179, 185, 187, 203, 208, 210, 235, 235, 242, 257, 271, 272, 285, 287, 287, 308, 309, 316, 320, 323, 332, 338, 345, 365, 375, 385, 388, 395, 405, 411, 415, 435, 449, 467, 469, 491, 512, 541, 562, 672, 676, 684, 699, 712, 758, 771, 792, 803, 806, 815, 836, 1101, 1122, 1156, 1169, 1650, 1651, 1658, 1660, 1688, 1692, 1693, 1694, 2753, 2762, 2774, 2808, 2847, 2939, 2966, 2991, 3052, 3084, 3091, 3106], "ζ = 1/2": [59, 59, 69, 69, 91, 91, 108, 108, 123, 123, 131, 131, 163, 163, 182, 182, 193, 193, 217, 217, 223, 223, 229, 229, 248, 248, 271, 271, 287, 287, 309, 309, 317, 317, 330, 330, 338, 338, 375, 375, 388, 388, 403, 403, 408, 408, 443, 443, 465, 465, 501, 501, 556, 556, 675, 675, 691, 691, 731, 731, 781, 781, 806, 806, 826, 826, 1118, 1118, 1159, 1159, 1650, 1650, 1658, 1658, 1691, 1691, 1694, 1694, 2760, 2760, 2782, 2782, 2902, 2902, 2966, 2966, 3079, 3079, 3095, 3095]}}, "density_of_states": {"bin_width_cm-1": 200, "percent_of_modes": [21, 27, 12, 9, 4, 4, 0, 0, 9, 0, 0, 0, 0, 4, 4, 5]}, "mean_frequency_cm-1": 855, "mean_frequency_by_element_cm-1": {"Zr": 245, "O": 479, "H": 1639, "F": 299}, "debye_temperature_of_the_mean_frequency_K": 1640, "widest_gap_cm-1": 1050, "branch_groups": [{"branches": 54, "range_cm-1": [0, 579], "kinetic_energy_percent": {"F": 66, "O": 19, "Zr": 11}}, {"branches": 12, "range_cm-1": [669, 855], "kinetic_energy_percent": {"H": 97}}, {"branches": 4, "range_cm-1": [1085, 1179], "kinetic_energy_percent": {"H": 91}}, {"branches": 4, "range_cm-1": [1641, 1667], "kinetic_energy_percent": {"H": 96}}, {"branches": 4, "range_cm-1": [1684, 1698], "kinetic_energy_percent": {"H": 96}}, {"branches": 12, "range_cm-1": [2748, 3130], "kinetic_energy_percent": {"H": 93}}], "zero_point_energy_meV_per_atom": 159.0, "vibrational_free_energy_meV_per_atom": {"50 K": 159, "100 K": 158, "200 K": 150, "298 K": 138, "600 K": 72, "1000 K": -59}, "vibrational_entropy_J_per_K_mol_atoms": {"50 K": 1.2, "100 K": 3.9, "200 K": 9.8, "298 K": 14.9, "600 K": 26.3, "1000 K": 36.3}, "isochoric_heat_capacity_J_per_K_mol_atoms": {"50 K": 2.3, "100 K": 6.0, "200 K": 11.2, "298 K": 14.1, "600 K": 18.3, "1000 K": 20.9}, "isochoric_specific_heat_at_298_K_J_per_g_K": 0.869, "mean_on_site_force_constant_N_per_m": {"Zr": 465, "O": 697, "H": 213, "F": 127}, "rms_displacement_along_one_axis_at_298_K_Å": {"Zr": 0.09, "O": 0.132, "H": 0.169, "F": 0.132}, "rms_displacement_along_one_axis_at_0_K_Å": {"Zr": 0.036, "O": 0.071, "H": 0.131, "F": 0.067}, "rms_displacement_by_axis_at_298_K_Å": {"Zr": {"a": 0.103, "b": 0.087, "c": 0.082}, "O": {"a": 0.133, "b": 0.117, "c": 0.156}, "H": {"a": 0.172, "b": 0.153, "c": 0.191}, "F": {"a": 0.142, "b": 0.109, "c": 0.15}}}, "ground_state": {"method": "r²SCAN+rVV10", "program": "dft", "energy_above_hull_meV_per_atom": 0, "magnetic_order": "none"}, "notes_on_the_results": {"notes": ["The zone's boundary is listed only where a wave doubles the cell. The softest mode there has 49% of its kinetic energy on F and 45% on Zr, and moves the atoms mostly along c. F moves furthest."]}, "run_times": {"this_property": ["r²SCAN+rVV10 single point (30 atoms, 40 k-points): 15 s on 4 vCPUs (AMD EPYC).", "r²SCAN+rVV10 single point, 207 runs: from 7 s (30 atoms, 40 k-points) to 18 s (60 atoms, 20 k-points) on 16 vCPUs (AMD EPYC), summing to 45 min.", "r²SCAN DFPT permittivity and Born charges with their ground state (30 atoms, 36 k-points, further k-points of its own for the field's response): 14 s on 16 vCPUs (AMD EPYC).", "phonopy, phonon spectrum and thermal properties from given force constants (30 atoms): 23 s on 4 vCPUs (AMD EPYC).", "phonopy, phonon density of states from given force constants (30 atoms): 10 s on 4 vCPUs (AMD EPYC).", "phonopy, phonon dispersion from given force constants (30 atoms): 2 s on 4 vCPUs (AMD EPYC).", "Together these used 12 vCPU-hours."]}}